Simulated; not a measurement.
{"formula": "BaGa2O3S", "space_group": "Imm2", "property": "lattice thermal conductivity", "of": {"temperature_K": 300}, "method": {"name": "the phonons' Boltzmann equation with three-phonon, four-phonon and isotope scattering, and wave-like tunnelling between branches, on forces from r²SCAN", "program": "The DFT code, phono3py 4.13 and FourPhonon 1.3, with our own scripts for the force constants", "known_error": "In our test of r²SCAN near 300 K on 7 crystals with such strongly damped phonons, it was typically a factor of 1.4 from the measured value, and mostly too low."}, "notes": ["The crystal is taken as perfectly ordered, and any mixing of its elements on one kind of site, as in a solid solution, would usually lower the conductivity, and greatly if their masses differ widely.", "The conductivity is a mean over directions, for the perfect lattice as it is at 0 K, whether or not that survives to this temperature.", "The force constants were fitted to the forces in 100 randomly displaced supercells, with Born charges found by perturbation theory with r²SCAN.", "The strongest bonds set the cubic forces' share, which says little of a loosely held atom.", "The carriers' medians are weighted by the heat that each mode carries, and that of the free path needn't be the product of the other two. These medians follow whichever modes still carry the heat, so more scattering can raise them.", "Branches are counted from the lowest at each wavevector.", "The phonons' mesh has 630 wavevectors, and a listed mode's share of the heat is that of all its equivalent wavevectors together. The modes nearest Γ also stand for the longer waves that the mesh misses, so their shares, and those of the lowest frequencies, depend on the mesh. The four-phonon rates are sampled at random, so the lifetime and share of a mode that is scattered mostly that way can be far off.", "Tunnelling between branches is in the conductivity, and is left out of the shares of the heat and of the medians.", "An element's sites are numbered in the order in which the structure lists them.", "Wavevectors q are in the reciprocal axes of the conventional cell. After ≡ comes the shortest equivalent one.", "The remaining notes are on the crystal's structure and ground state.", "The gap in r²SCAN is typically 20 to 30% too narrow, by our tests."], "caution": "Some of these results are doubtful; see the notes after them.", "values": {"conductivity_W_per_m_K": 1.7, "conductivity_by_axis_W_per_m_K": {"a": 2.1, "b": 1.3, "c": 1.7}, "isotopically_pure_conductivity_W_per_m_K": 1.7, "conductivity_in_100_nm_grains_W_per_m_K": 1.4, "conductivity_by_axis_within_one_100_nm_grain_W_per_m_K": {"a": 1.7, "b": 1.1, "c": 1.3}, "frequency_below_which_heat_is_carried_in_100_nm_grains_cm-1": {"50%": 51, "90%": 258}, "percent_of_heat_by_the_lowest_three_branches_in_100_nm_grains": 65, "lattice_thermal_diffusivity_mm2_per_s": 0.88, "isochoric_heat_capacity_MJ_per_m3_K": 1.94, "heat_carriers": {"median_free_path_nm": 25, "median_speed_km_per_s": 2.5, "median_lifetime_ps": 8.1, "percent_of_heat_capacity_that_carries_half_the_heat": 0.51}, "frequency_below_which_heat_is_carried_cm-1": {"50%": 44, "90%": 222}, "percent_of_heat_by_frequency_cm-1": {"0 to 50": 60, "50 to 100": 19, "100 to 150": 5, "150 to 200": 4, "200 to 250": 4, "250 to 300": 2, "300 to 350": 1, "over 350": 5}, "percent_of_heat_by_branch": {"1": 18, "2": 30, "3": 25, "4": 1, "5": 1, "6": 1, "7 to 42": 24}, "modes_that_carry_the_most_heat": [{"branch": 3, "at": "q = (1/7, 0, 0)", "equivalent_wavevectors": 2, "frequency_cm-1": 28, "speed_km_per_s": 5.2, "lifetime_ps": 33, "percent_of_heat": 4.9}, {"branch": 3, "at": "q = (1/7, 0, 1/9)", "equivalent_wavevectors": 4, "frequency_cm-1": 44, "speed_km_per_s": 5.0, "lifetime_ps": 11, "percent_of_heat": 3.5}, {"branch": 3, "at": "q = (1/7, 1/5, 1/9)", "equivalent_wavevectors": 8, "frequency_cm-1": 51, "speed_km_per_s": 4.3, "lifetime_ps": 7.4, "percent_of_heat": 3.1}, {"branch": 3, "at": "q = (0, 0, 1/9)", "equivalent_wavevectors": 2, "frequency_cm-1": 36, "speed_km_per_s": 5.2, "lifetime_ps": 14, "percent_of_heat": 3.0}, {"branch": 2, "at": "q = (0, 0, 1/9)", "equivalent_wavevectors": 2, "frequency_cm-1": 19, "speed_km_per_s": 2.8, "lifetime_ps": 44, "percent_of_heat": 2.7}, {"branch": 2, "at": "q = (1/7, 0, 1/9)", "equivalent_wavevectors": 4, "frequency_cm-1": 26, "speed_km_per_s": 2.8, "lifetime_ps": 27, "percent_of_heat": 2.7}, {"branch": 2, "at": "q = (1/7, 0, 0)", "equivalent_wavevectors": 2, "frequency_cm-1": 15, "speed_km_per_s": 2.8, "lifetime_ps": 59, "percent_of_heat": 2.6}, {"branch": 3, "at": "q = (0, 1/5, 1/9)", "equivalent_wavevectors": 4, "frequency_cm-1": 45, "speed_km_per_s": 4.4, "lifetime_ps": 9.9, "percent_of_heat": 2.5}], "heat_capacity_weighted_anharmonic_linewidth_percent_of_frequency": 4.2, "cubic_forces_at_classical_thermal_displacements_percent_of_harmonic": 18, "four_phonon_percent_of_heat_carrying_phonons_scattering": 18, "tunnelling_percent_of_conductivity": 20}, "structure": {"cell": {"a": 8.957, "b": 9.911, "c": 5.509}, "sites": [["Ba", "2a", 0, 0, 0], ["Ba", "2b", 0, 0.5, 0.3278], ["Ga", "8e", 0.1951, 0.1879, 0.4879], ["O", "4d", 0, 0.2017, 0.3883], ["O", "8e", 0.2176, 0.1717, 0.8188], ["S", "4c", 0.304, 0, 0.3303]], "relaxed_in": "r²SCAN", "starting_structure": "a calculated one, made by putting other elements into a structure from the Materials Project or the Crystallography Open Database and relaxing it with the learned potential PET-OMat"}, "ground_state": {"method": "r²SCAN", "program": "dft", "energy_above_hull_meV_per_atom": 14, "magnetic_order": "none"}, "notes_on_the_results": {"notes": ["The conductivity would be 21% higher without four-phonon scattering, and unchanged in the relaxation-time approximation.", "Our own correction for the longest sound waves, which phono3py's mesh samples poorly, gives 12% of the conductivity.", "The grains' walls are taken to scatter every phonon. The conductivity in grains includes 0.34 W/(m K) of tunnelling, which was calculated again with the walls' scattering added to the modes' widths. The values by axis within one grain include tunnelling.", "Tunnelling isn't calculated again for the mean values without four-phonon scattering and with one isotope of each element, but is held at 0.33 W/(m K).", "By the fitted force constants, the lowest optical mode at Γ is 68 cm⁻¹, moving the atoms mostly along b, with 91% of its kinetic energy on Ba (73% on Ba2 and 18% on Ba1); and the lowest mode of the waves that double the cell, at the zone-boundary point q = (0, 0, 1) ≡ (0, 1, 0), is 38 cm⁻¹, with 52% of its kinetic energy on Ga, 34% on O (29% on O2) and 14% on S. Under 40 cm⁻¹ the fit can be off by tens of cm⁻¹, and can hide a weak instability. A mode can be low because its atoms are heavy, so these shares needn't show which atom is held most loosely.", "At 300 K its phonons are strongly damped. Heat then also shifts their frequencies, which is left out, and can change the value by a third or more.", "A separate calculation of its harmonic spectrum, by frozen waves, found no imaginary mode at its own wavevectors."]}, "run_times": {"this_property": ["Drawing of randomly displaced supercells: 2 s on 4 vCPUs (AMD EPYC).", "r²SCAN single point, 42 runs: from 14 s (42 atoms, 6 k-points) to 29 s (42 atoms, 2×2×2 k-mesh) on 4 vCPUs (AMD EPYC), summing to 15 min.", "r²SCAN single point, 62 runs: from 7 s (70 atoms, 4 k-points) to 20 s (70 atoms, 2×2×2 k-mesh) on 16 vCPUs (AMD EPYC), summing to 11 min.", "r²SCAN DFPT permittivity and Born charges with their ground state (14 atoms, 45 k-points, further k-points of its own for the field's response): 14 s on 16 vCPUs (AMD EPYC).", "phono3py and FourPhonon, phonon Boltzmann transport with three-phonon scattering and randomly sampled four-phonon processes, after a fit of force constants to given forces (14 atoms, 630 three-phonon q-points): 6.1 min on 16 vCPUs (AMD EPYC).", "Together these used 5.7 vCPU-hours."]}}